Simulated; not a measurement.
{"formula": "SrCN2", "space_group": "R-3m", "property": "relaxed structure and ground state", "method": {"name": "rev-vdW-DF2", "program": "VASP 6.6.1", "in_general": "The crystal is relaxed with density functional theory in VASP, a plane-wave PAW code, using rev-vdW-DF2, a nonlocal van der Waals functional, with spin. DFT starts from a learned potential's guess (PET-MAD or PET-OMat) where that lies near the starting structure, and from the starting structure too where the guess goes far. A few collinear magnetic orders are tried wherever a moment survives, and the relaxation keeps the starting symmetry unless such an order lowers it. All this is at 0 K, for perfectly ordered crystals, without zero-point energy, spin–orbit coupling or a Hubbard U. VASP gives the energies, forces and stresses, and our own optimiser moves the atoms and the cell, with the stress corrected for the finite cutoff."}, "structure": {"cell": {"a": 3.95, "c": 15.169}, "sites": [["Sr", "3a", 0, 0, 0], ["C", "3b", 0, 0, 0.5], ["N", "6c", 0, 0, 0.4184]], "relaxed_in": "rev-vdW-DF2", "starting_structure": "a measured one from the Crystallography Open Database", "before_relaxation": {"space_group": "R-3m", "cell": {"a": 3.973, "c": 15.028}, "sites": [["Sr", "3a", 0, 0, 0], ["C", "3b", 0, 0, 0.5], ["N", "6c", 0, 0, 0.418]]}}, "values": {"volume_Å3_per_atom": 17.08, "density_g_per_cm3": 3.1, "formation_energy_eV_per_atom": -0.935, "band_gap_eV": 3.02, "least_direct_gap_eV": 3.98, "magnetic_order": "none"}, "measured": ["Measured at an unlisted temperature: a = 3.973 Å and c = 15.028 Å (Liao and Dronskowski, Acta Crystallographica E, 2004; COD 2204347). The relaxed volume is 0.2% smaller. In the measured cell, the relaxed fractional coordinates put every atom within 0.01 Å of its measured place."], "notes_on_the_results": {"notes": ["Relaxed SrCN₂: space group R-3m, 4 atoms in the primitive cell, 17.08 Å³ per atom, 3.10 g/cm³", "Neighbours: Sr has 6 N at 2.62 Å [SrN₆ octahedron, angles 82 to 98°]. C has 2 N at 1.24 Å (180° apart). N has 1 C at 1.24 Å and 3 Sr at 2.62 Å. The shortest Sr–Sr distance is 3.95 Å.", "Formation energy: −0.935 eV per atom, from fcc Sr (space group Fm-3m), graphite (space group P6_3/mmc) and N₂ molecules.", "Magnetism: no moments survive from a start with parallel spins.", "Band gap (rev-vdW-DF2): 3.02 eV, indirect, from the zone-boundary point k = (0, 0, 1.5) to Γ. The least direct gap is 3.98 eV, at a point near k = (0.02, 0, 0.67). Here k is in the reciprocal axes of the conventional cell."]}, "run_times": {"this_calculation": ["VASP, rev-vdW-DF2 single point, 2 runs (4 atoms): 23 s (320 k-points) and 29 s (108 k-points, spin-polarised, light settings) on 16 vCPUs.", "The learned potential PET-OMat, finite-difference Hessian to precondition DFT's relaxation (4 atoms): 7 s on 4 vCPUs (Intel Xeon).", "VASP, rev-vdW-DF2 relaxation (4 atoms, 108 k-points, 3 steps): 60 s on 16 vCPUs (AMD EPYC).", "VASP, rev-vdW-DF2 single point with band energies, 2 runs (4 atoms, 196 k-points): 54 s (bands at 127 k-points) and 9.9 min (bands at 15 k-points) on 16 vCPUs (AMD EPYC).", "Together these used 3.4 vCPU-hours."]}}